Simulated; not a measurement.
{"formula": "ScSbSe", "space_group": "P4/nmm", "property": "dilute substitutional solute", "of": {"solute": "Mn"}, "method": {"name": "r²SCAN supercell, relaxed in a fixed cell and corrected for its strain", "program": "dft", "known_error": "In pure non-magnetic metals, plain r²SCAN missed 22 measured heats of solution by 0.13 eV on average and up to 0.5, 32 changes of volume by 0.6 Å³ and up to 3.8, with transition metals' the worst, and 18 bindings with a vacancy by 0.07 eV and up to 0.2, and all three heats at saturation were 0.3 to 0.7 eV too high; no compound was checked."}, "notes": ["One atom of Mn took the place of one of Sc or Sb or Se in a supercell of 48 atoms that repeats every 10.9 Å, and the atoms were relaxed in the fixed cell. Each of three unlike sites was calculated.", "The values leave out spin–orbit coupling."], "structure": {"origin_choice": 2, "cell": {"a": 3.855, "c": 9.831}, "sites": [["Sc", "2c", 0.25, 0.25, 0.1325], ["Sb", "2c", 0.25, 0.25, 0.4415], ["Se", "2c", 0.25, 0.25, 0.8557]], "relaxed_in": "r²SCAN", "starting_structure": "a calculated one from the Alexandria database"}, "values": {"replaces": "Sc", "heat_of_solution_from_its_element_eV": -0.1, "chemical_potential_of_the_replaced_atom_for_that_heat_from_its_element_eV": -2.24, "heat_of_solution_at_saturation_eV": 0.37, "change_of_volume_Å3_per_solute_atom": -0.1, "solute_moment_μB": 4.3}, "ground_state": {"method": "r²SCAN", "program": "dft", "energy_above_hull_meV_per_atom": 103, "magnetic_order": "none"}, "notes_on_the_results": {"notes": ["Its heat of solution on Sc is −0.10 eV, counted from antiferromagnetic δ-Mn (space group Im-3m, lower in r²SCAN than its usual form), so dissolving it gives off heat. By these energies the host lies above a mixture of other phases, and so can't grow in equilibrium. The conditions that those would set stand in for its growth, with a chemical potential, counted from the element at 0 K, of −2.24 eV for Sc. The heat would be 1.07 eV on Sb and 2.59 eV on Se. At saturation the heat on Sc is 0.37 eV, with chemical potentials, counted from the elements at 0 K, of −0.47 eV for Mn and −2.24 eV for Sc, in equilibrium with solid ScSb from the Materials Project and solid MnSb from the Materials Project. The higher the heat at saturation, the less dissolves. The host lies 103 meV per atom above its competing phases of other formulas, and is taken as level with them for the chemical potentials, which is a convention: setting them by the host and some of those phases could move a heat by many times that much.", "With the Mn on Sc, relaxing moves the nearest atoms: 5 Se by between 0.13 Å inwards and 0.01 Å outwards; 1 Sb by 0.02 Å inwards. The Mn ends 0.12 Å off the site, and as nearest neighbours has 5 Se at 2.73 Å and 1 Sb at 2.89 Å. By the cell's stress and the host's bulk modulus, each atom of Mn would hardly change the crystal's volume, by −0.1 Å³. The Mn has a moment of 4.35 μB. A real solute's may fluctuate or be screened, which this calculation can't show, and its size and heat depend on it. The cell has a net moment of 4.58 μB, along the solute's.", "On Sb the Mn would change the volume by −4.8 Å³, has a moment of 4.05 μB, and has 4 Sb at 2.79 Å and 1 Sc at 3.23 Å. On Se it would change the volume by −4.5 Å³, ends 1.16 Å off the site, has a moment of 4.05 μB, and has 5 Sb at 2.92 to 3.21 Å and 4 Sc at 2.98 Å.", "No site between the atoms was calculated. Each cell was relaxed again after the Mn had been pushed 0.3 Å off its place, so that no symmetry could hold it. That gained no more than 0.02 eV. A lower form may still have been missed. Zero-point motion and the entropy of vibrations are left out."]}, "run_times": {"this_property": ["Choice of a supercell: 2 s on 16 vCPUs (AMD EPYC).", "r²SCAN single point, 3 runs (6 atoms, 1,176 k-points): 16 s each on 4 vCPUs (Intel Xeon), summing to 48 s.", "r²SCAN single point, 6 runs (48 atoms, spin-polarised): from 21 s (16 k-points) to 5.0 min (147 k-points) on 16 vCPUs, summing to 13 min.", "r²SCAN relaxation in a fixed cell, 12 runs (48 atoms, 16 k-points): from 13 s (4 steps) to 3.9 min (spin-polarised, 6 steps) on 16 vCPUs, summing to 16 min.", "Together these used 7.8 vCPU-hours.", "Its runs, timed or not, include those on the perfect crystal, but not any shared ones behind its elements' energies and its competing phases."]}}